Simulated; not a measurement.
{"material": "amorphous SiO₂/largely crystalline HfO₂ with an oxide layer of 50% Tb and 50% Ti", "family": "dipole layers between amorphous silica and largely crystalline hafnia", "design": {"dopant": "Tb", "codopant": "Ti", "share": 50}, "added_cations_1e14_per_cm2": {"Tb": 3.63, "Ti": 3.63}, "method": "Learned potentials made this structure. NEP89 quenched the two films, and PET-MAD relaxed them, and then, with every mass set to 25 u, melted the middle of the stack at 5000 K, held it at 3200 K for 4.5 ps, cooled it to 1400 K in 9 ps and then to 100 K, and relaxed it. r²SCAN in our DFT code at 500 eV (PAW, Γ point, dipole correction) then relaxed it for up to 12 steps, towards 0.12 eV/Å. Atoms tagged 0 stayed where the potentials put them, and those tagged 2 moved as one body. The undoped stacks' and crystalline oxides' values were calculated beforehand in our DFT code, with the same PAW files. A threshold shift is the vacuum step of a blank, which is the same stack with a layer of HfO₂, less this stack's. The learned potential is poor for open 4f shells, so it melted Y in place of Tb, and only the DFT relaxation tells the two apart. There Tb is trivalent, with its 4f electrons held in the core, so their levels are left out of the gap.", "check_against_measurements": "This method missed its check: for six elements, differences between mean shifts were 0.32 V off, where 0.25 was allowed and predicting no change gives 0.44. That supports a large change's direction, and not its size. The other quantities are unchecked. No measured shift was compared for Tb. Measured with Ti alone, in other stacks: about +0.25 V for 1 nm of its oxide (Maeng et al., Applied Physics Letters 96, 082905, 2010).", "limits": "There is no silicon channel, gate metal or fixed charge, and the layer was put at the interface by hand. The potentials have no explicit long-range electrostatics. PET-MAD's energies favour large dipoles more than r²SCAN's do, so it probably exaggerates differences between layers. The slab's free faces can set its gap. The melt's height is fixed by an assumed volume for each oxide, which the added thickness mostly repeats.", "note": "This is one small glass. Its step scatters from glass to glass by 0.6 to 1.2 V, depending on the layer, so only the mean of many is a prediction. A state's shares are as our DFT code divides it among the atoms, and another division would give other shares.", "caution": "Some of these results are doubtful; see the notes after them.", "zero_of_the_shifts": "The blank only adds HfO₂ to HfO₂, which should shift nothing, yet its vacuum step lies 0.26 ± 0.05 V from that of the stack with no layer, for an unknown cause. So the zero of these shifts is unsure by about that much, and those from the blank were mostly more negative than the measured ones. This layer's mean shift is negative from the blank and positive from the stack with no layer, so the calculation doesn't show which way it moves a threshold.", "threshold_shift_of_all_cells_V": {"mean": -0.234, "standard_error": 0.068, "cells": 128, "mean_from_the_stack_with_no_layer": 0.031}, "r2SCAN": {"vacuum_step_hafnia_less_silica_eV": -1.214, "slab_gap_eV": 3.097, "highest_filled_state_shares": {"Si": 0.0, "O": 0.95, "Hf": 0.05, "Tb": 0.0, "Ti": 0.0}, "lowest_empty_state_shares": {"Si": 0.01, "O": 0.2, "Hf": 0.01, "Tb": 0.01, "Ti": 0.77}, "threshold_shift_V": -0.182, "largest_force_left_eV_per_angstrom": 0.109, "dopants": {"Tb": {"effective_coordination_number": 5.59, "oxygen_bond_angstrom": 2.309, "share_of_its_oxygens_on_Si": 0.32, "share_of_its_oxygens_on_Hf": 0.68}, "Ti": {"effective_coordination_number": 4.82, "oxygen_bond_angstrom": 1.904, "share_of_its_oxygens_on_Si": 0.37, "share_of_its_oxygens_on_Hf": 0.58}}, "Si_O_Si_bridges": 42, "oxygens_on_one_Si": 12, "O_O_bonds": 0}, "structure_from_the_learned_potentials": {"cell_angstrom": [10.5, 10.5, 29.0], "elements": "Si O O Si O O O O O O O O O O Si O O O O Si O Si O Si O O O Si O O Si O Si Si O O O O O Si O O Si Si Si Si Si O O O O O O Si Si O O O Si Si Si Si O O O O O O Si Si O O O O Hf O O Hf Hf O O Hf O O O O O Hf Hf O O Hf Hf O O Hf O O O O O Hf O O O Hf Hf Hf O O Hf O O O Hf O O O O O O O O Hf O Hf Hf Hf Hf O O O O O O O O Hf Hf Hf Hf O O O O Tb Ti O O Tb O Ti O O Ti Tb Tb O O O O O O Ti O O", "tags": "1001111100110100100000001010110110011001000101000001100100111100111110012212212222211111122211212111212122211212122211221122112121112212122211111111111111111111111111", "positions_angstrom": [[5.647, 5.018, 9.922], [6.033, 1.217, 6.393], [3.886, 8.082, 8.708], [2.565, 4.918, 12.948], [9.953, 1.538, 12.223], [10.479, 7.236, 11.69], [10.383, 0.698, 9.571], [4.989, 3.617, 10.431], [4.447, 2.524, 8.119], [1.002, 2.716, 5.356], [3.245, 3.548, 12.43], [8.897, 9.852, 16.785], [8.086, 0.843, 8.078], [1.597, 8.039, 9.908], [3.244, 1.565, 8.649], [6.092, 9.52, 7.925], [1.572, 5.278, 11.749], [9.304, 9.105, 8.127], [6.905, 5.936, 6.121], [1.547, 9.244, 5.96], [5.449, 5.414, 8.372], [9.769, 4.477, 8.588], [0.288, 3.91, 7.488], [2.596, 6.413, 6.082], [5.57, 2.435, 14.461], [10.462, 9.365, 5.68], [4.645, 1.518, 12.176], [6.982, 0.121, 7.095], [2.529, 6.755, 15.863], [4.996, 6.174, 10.847], [2.14, 1.703, 5.97], [9.378, 4.82, 11.804], [5.283, 6.233, 12.442], [4.805, 9.402, 8.896], [7.857, 9.764, 6.026], [9.036, 3.395, 9.588], [5.664, 7.782, 12.813], [8.753, 5.523, 7.898], [1.642, 5.239, 5.484], [3.961, 2.703, 11.264], [5.622, 3.816, 6.22], [9.032, 7.354, 6.064], [8.516, 5.862, 6.334], [9.404, 1.328, 13.764], [4.952, 2.414, 6.568], [10.03, 0.352, 11.14], [9.152, 8.893, 6.492], [4.192, 6.049, 6.063], [2.104, 0.169, 5.418], [2.278, 7.878, 5.378], [9.487, 4.816, 5.473], [2.952, 2.007, 10.184], [0.496, 9.736, 11.714], [5.515, 5.344, 6.736], [2.284, 7.912, 8.46], [5.381, 9.577, 10.39], [2.138, 6.531, 7.638], [2.01, 1.713, 7.607], [9.041, 10.443, 9.009], [1.222, 8.295, 11.477], [0.11, 5.691, 11.205], [8.264, 3.962, 10.956], [3.814, 0.082, 8.486], [1.738, 9.137, 7.563], [0.131, 5.432, 9.61], [8.514, 10.211, 10.618], [7.213, 4.991, 10.266], [5.004, 10.289, 13.901], [4.491, 1.352, 13.841], [0.465, 4.179, 5.898], [3.65, 2.209, 5.621], [6.235, 5.09, 13.014], [7.257, 10.053, 23.578], [2.009, 3.042, 23.595], [6.972, 8.217, 19.359], [2.01, 10.046, 23.583], [4.453, 6.538, 23.644], [2.148, 8.202, 19.556], [5.882, 3.042, 22.104], [9.697, 3.045, 23.641], [7.257, 3.049, 23.571], [0.637, 10.047, 22.111], [9.698, 6.549, 23.635], [0.937, 3.087, 16.202], [5.663, 5.079, 17.726], [8.97, 8.313, 19.206], [3.042, 9.584, 15.855], [9.225, 9.194, 15.019], [7.096, 4.778, 19.272], [2.009, 6.549, 23.594], [4.453, 3.036, 23.639], [0.639, 3.048, 22.12], [2.222, 4.647, 19.536], [0.589, 8.593, 15.024], [10.022, 4.796, 21.826], [4.325, 9.995, 17.59], [2.046, 8.294, 21.632], [0.893, 9.996, 19.98], [6.324, 10.036, 19.988], [3.098, 1.366, 17.275], [7.294, 8.296, 21.626], [9.903, 6.462, 18.349], [10.02, 8.298, 21.82], [3.302, 6.334, 19.362], [2.048, 4.799, 21.638], [8.552, 8.297, 23.208], [3.301, 1.289, 23.217], [6.967, 1.425, 19.393], [6.183, 6.522, 20.011], [7.295, 4.804, 21.622], [2.14, 1.301, 19.333], [4.452, 10.039, 23.642], [5.159, 6.92, 15.658], [9.698, 10.047, 23.634], [8.548, 1.297, 23.206], [7.292, 1.297, 21.62], [8.909, 1.047, 19.193], [9.09, 4.862, 19.274], [10.021, 1.3, 21.822], [4.766, 1.29, 21.82], [3.363, 10.129, 19.357], [7.838, 6.527, 17.842], [4.771, 4.793, 21.829], [3.301, 8.288, 23.217], [6.003, 3.124, 19.994], [4.132, 6.395, 17.345], [8.549, 4.796, 23.209], [9.888, 9.988, 18.489], [5.883, 10.042, 22.109], [0.825, 2.903, 19.927], [7.617, 3.049, 18.143], [0.782, 6.657, 19.984], [2.045, 1.301, 21.632], [4.769, 8.29, 21.826], [0.842, 4.838, 18.116], [7.259, 6.548, 23.588], [0.72, 0.972, 17.759], [0.64, 6.547, 22.117], [5.888, 6.543, 22.114], [3.304, 4.79, 23.222], [7.043, 6.361, 15.976], [3.788, 6.011, 13.171], [3.213, 8.197, 17.826], [5.666, 1.03, 17.854], [2.439, 8.278, 12.498], [4.713, 3.02, 17.506], [1.757, 8.322, 16.338], [8.438, 10.451, 13.607], [8.571, 2.544, 14.348], [3.855, 8.256, 14.07], [0.095, 0.84, 14.805], [1.658, 1.495, 15.865], [7.328, 4.579, 15.292], [3.035, 1.604, 14.568], [7.008, 3.519, 13.831], [6.407, 9.813, 12.148], [9.847, 2.983, 18.177], [10.392, 6.095, 16.356], [7.516, 2.984, 11.99], [8.037, 7.672, 14.93], [5.751, 8.538, 17.795], [3.35, 2.998, 19.312], [1.763, 4.751, 14.326], [1.377, 5.039, 16.107], [0.724, 8.306, 17.942], [3.14, 4.646, 17.078]]}, "structure_after_r2SCAN": {"cell_angstrom": [10.5, 10.5, 29.0], "elements": "Si O O Si O O O O O O O O O O Si O O O O Si O Si O Si O O O Si O O Si O Si Si O O O O O Si O O Si Si Si Si Si O O O O O O Si Si O O O Si Si Si Si O O O O O O Si Si O O O O Hf O O Hf Hf O O Hf O O O O O Hf Hf O O Hf Hf O O Hf O O O O O Hf O O O Hf Hf Hf O O Hf O O O Hf O O O O O O O O Hf O Hf Hf Hf Hf O O O O O O O O Hf Hf Hf Hf O O O O Tb Ti O O Tb O Ti O O Ti Tb Tb O O O O O O Ti O O", "tags": "1001111100110100100000001010110110011001000101000001100100111100111110012212212222211111122211212111212122211212122211221122112121112212122211111111111111111111111111", "positions_angstrom": [[5.7, 4.958, 9.896], [6.033, 1.217, 6.393], [3.886, 8.082, 8.708], [2.609, 4.854, 12.832], [10.007, 1.555, 12.149], [10.522, 7.196, 11.734], [10.421, 0.685, 9.528], [5.131, 3.508, 10.366], [4.447, 2.524, 8.119], [1.002, 2.716, 5.356], [3.369, 3.526, 12.35], [9.001, 9.588, 16.48], [8.086, 0.843, 8.078], [1.53, 8.02, 9.864], [3.244, 1.565, 8.649], [6.092, 9.52, 7.925], [1.642, 5.236, 11.62], [9.304, 9.105, 8.127], [6.905, 5.936, 6.121], [1.547, 9.244, 5.96], [5.449, 5.414, 8.372], [9.769, 4.477, 8.588], [0.288, 3.91, 7.488], [2.596, 6.413, 6.082], [5.595, 2.373, 14.525], [10.462, 9.365, 5.68], [4.783, 1.49, 12.146], [6.982, 0.121, 7.095], [2.534, 6.561, 15.688], [4.983, 6.054, 10.832], [2.14, 1.703, 5.97], [9.432, 4.789, 11.808], [5.296, 6.141, 12.415], [4.805, 9.402, 8.896], [7.857, 9.764, 6.026], [9.055, 3.378, 9.578], [5.719, 7.688, 12.731], [8.753, 5.523, 7.898], [1.642, 5.239, 5.484], [4.078, 2.646, 11.219], [5.622, 3.816, 6.22], [9.032, 7.354, 6.064], [8.516, 5.862, 6.334], [9.448, 1.226, 13.666], [4.952, 2.414, 6.568], [10.067, 0.347, 11.093], [9.152, 8.893, 6.492], [4.192, 6.049, 6.063], [2.104, 0.169, 5.418], [2.278, 7.878, 5.378], [9.487, 4.816, 5.473], [2.997, 1.976, 10.197], [0.484, 9.706, 11.697], [5.515, 5.344, 6.736], [2.284, 7.912, 8.46], [5.387, 9.552, 10.382], [2.138, 6.531, 7.638], [2.01, 1.713, 7.607], [9.06, 10.45, 8.985], [1.227, 8.277, 11.436], [0.149, 5.667, 11.192], [8.311, 3.954, 10.952], [3.814, 0.082, 8.486], [1.738, 9.137, 7.563], [0.106, 5.453, 9.597], [8.546, 10.213, 10.583], [7.262, 5.001, 10.277], [5.108, 10.227, 13.862], [4.584, 1.283, 13.793], [0.465, 4.179, 5.898], [3.65, 2.209, 5.621], [6.226, 5.008, 13.039], [7.225, 9.831, 23.302], [1.977, 2.82, 23.319], [6.97, 8.003, 19.095], [1.978, 9.825, 23.307], [4.421, 6.317, 23.368], [2.143, 8.004, 19.305], [5.85, 2.82, 21.828], [9.665, 2.824, 23.365], [7.225, 2.828, 23.295], [0.605, 9.826, 21.835], [9.666, 6.328, 23.359], [0.946, 2.909, 15.998], [5.674, 4.901, 17.464], [8.966, 8.159, 18.97], [2.996, 9.462, 15.686], [9.329, 9.003, 14.702], [7.062, 4.559, 19.016], [1.977, 6.328, 23.318], [4.421, 2.815, 23.363], [0.607, 2.827, 21.844], [2.207, 4.437, 19.249], [0.677, 8.364, 14.71], [9.99, 4.575, 21.55], [4.316, 9.816, 17.392], [2.013, 8.073, 21.356], [0.867, 9.794, 19.72], [6.293, 9.822, 19.713], [3.126, 1.178, 17.094], [7.262, 8.075, 21.35], [9.881, 6.295, 18.096], [9.988, 8.076, 21.544], [3.276, 6.148, 19.137], [2.016, 4.578, 21.362], [8.52, 8.076, 22.932], [3.269, 1.068, 22.941], [6.956, 1.209, 19.134], [6.153, 6.313, 19.733], [7.263, 4.583, 21.346], [2.139, 1.12, 19.097], [4.42, 9.818, 23.366], [5.148, 6.786, 15.455], [9.666, 9.826, 23.358], [8.516, 1.075, 22.929], [7.26, 1.076, 21.344], [8.887, 0.853, 18.875], [9.04, 4.683, 18.977], [9.989, 1.079, 21.545], [4.734, 1.069, 21.544], [3.348, 9.931, 19.148], [7.832, 6.436, 17.574], [4.739, 4.572, 21.553], [3.269, 8.067, 22.941], [5.97, 2.905, 19.717], [4.14, 6.215, 17.139], [8.517, 4.575, 22.933], [9.896, 9.798, 18.228], [5.851, 9.821, 21.833], [0.795, 2.704, 19.645], [7.559, 2.85, 17.87], [0.753, 6.451, 19.717], [2.013, 1.08, 21.356], [4.737, 8.069, 21.55], [0.789, 4.65, 17.866], [7.227, 6.327, 23.312], [0.745, 0.766, 17.5], [0.608, 6.326, 21.841], [5.856, 6.322, 21.838], [3.272, 4.569, 22.946], [7.057, 6.31, 15.718], [3.786, 5.972, 13.117], [3.227, 8.018, 17.593], [5.689, 0.814, 17.594], [2.516, 8.282, 12.348], [4.776, 2.82, 17.217], [1.737, 8.131, 16.113], [8.496, 10.36, 13.416], [8.584, 2.368, 14.347], [3.886, 8.216, 13.95], [0.155, 0.652, 14.628], [1.69, 1.322, 15.697], [7.517, 4.504, 15.192], [3.094, 1.494, 14.43], [7.072, 3.427, 13.813], [6.507, 9.699, 12.105], [9.813, 2.792, 17.86], [10.399, 5.976, 16.119], [7.577, 2.964, 11.985], [8.039, 7.568, 14.592], [5.752, 8.343, 17.534], [3.341, 2.8, 19.082], [1.751, 4.588, 14.15], [1.379, 4.884, 15.923], [0.726, 8.11, 17.708], [3.114, 4.466, 16.931]]}, "notes_on_the_results": {"known_limit": "Where our DFT code holds a lanthanide's 4f shell in the core, it uses pslibrary's PAW files with an added f projector. That projector was set by agreement with VASP, so a repeat in VASP isn't wholly independent. "}, "run_times": ["melt and quench of 2 cells with the learned potential PET-MAD, 64 runs (166 atoms): 2,041 to 7,983 s each on 4 vCPUs (AMD EPYC, Intel Xeon).", "r²SCAN relaxation in our DFT code, 128 runs (166 atoms): 125 to 1,268 s each on 16 vCPUs (AMD EPYC, Intel Xeon).", "HSE06 single point in our DFT code, 4 runs (166 atoms): 578 to 921 s each on 16 vCPUs (AMD EPYC, Intel Xeon)."]}